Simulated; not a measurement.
{"formula": "Cu2CdSi0.5Ge0.5S4", "space_group": "Pmn2_1", "property": "random alloy", "of": {"alloy": "Cu2CdSi1-xGexS4", "x": 0.5}, "method": {"name": "r²SCAN on a special quasirandom cell of 128 atoms, at 0 K and without the entropy of mixing; the gap is HSE06's without spin–orbit coupling, self-consistent on one k-point, plus what a dense mesh adds in the end members, and with degenerate band edges averaged", "program": "The DFT code, and icet 4.0 for the arrangement", "known_error": "In our tests on 80 compounds of Cu or Ag, HSE06 missed the measured gap by 0.35 eV on average, and was usually too narrow; in 15 alloys, mostly of tetrahedral semiconductors, its bowing was 0.2 eV off on average."}, "notes": ["In our tests two codes' mixing energies differed by up to 1.3 meV per atom, which here would be 0.04 eV in the interaction parameter.", "The distances are means over each shared site's 4 nearest atoms."], "structure": {"cell": {"a": 7.656, "b": 6.487, "c": 6.266}, "sites": [["Cu", "4b", 0.2489, 0.1737, 0], ["Cd", "2a", 0, 0.3447, 0.4977], [{"Si": 0.5, "Ge": 0.5}, "2a", 0, 0.679, 0.9947], ["S", "2a", 0, 0.3518, 0.9036], ["S", "2a", 0, 0.7067, 0.3442], ["S", "4b", 0.2271, 0.8424, 0.8643]], "relaxed_in": "r²SCAN", "starting_structure": "one between the relaxed Cu2CdSiS4 and Cu2CdGeS4, both begun in the structure of Cu2CdSiS4, which is a calculated one from the Materials Project"}, "values": {"band_gap_eV": 1.97, "band_gap_with_spin_orbit_eV": 1.96, "gap_type": "direct", "valence_top_at": "Γ", "conduction_bottom_at": "Γ", "bowing_at_this_x_eV": 0.15, "end_members_gaps_in_this_structure_eV": {"Cu2CdSiS4": 2.34, "Cu2CdGeS4": 1.68}, "mixing_energy_meV_per_atom": 0.8, "interaction_parameter_eV_per_shared_site": 0.025, "formation_energy_eV_per_atom": -0.58, "density_g_per_cm3": 4.46, "volume_Å3_per_atom": 19.45, "volume_above_vegards_law_percent": 0.0, "mean_nearest_neighbour_distances_Å": {"Si–S": 2.15, "Ge–S": 2.24}}, "ground_state": {"method": "r²SCAN", "program": "dft", "energy_above_hull_meV_per_atom": 1}, "notes_on_the_results": {"notes": ["The structure is the supercell's average, in Cu2CdSiS4's symmetry, and the atoms lie up to 0.07 Å from its sites. A learned potential took the relaxation's first steps, and DFT finished it.", "The formation energy is relative to fcc Cu, hcp Cd, diamond Ge, diamond Si and orthorhombic S₈."]}, "run_times": {"this_property": ["r²SCAN single point, 2 runs (16 atoms): 42 s (36 k-points, spin-polarised) and 49 s (120 k-points) on 4 vCPUs (Intel Xeon).", "r²SCAN relaxation (16 atoms, 36 k-points, 5 steps): 17 s on 4 vCPUs (AMD EPYC).", "r²SCAN single point with band energies (16 atoms, 36 k-points, bands at 72 k-points): 19 s on 16 vCPUs (Intel Xeon).", "r²SCAN single point with band energies (16 atoms, 36 k-points, bands at 4 k-points): 21 s on 4 vCPUs (Intel Xeon).", "The learned potential PET-MAD, first guess at the structure, which DFT may not use (16 atoms): 10 s on 4 vCPUs (Intel Xeon).", "r²SCAN single point, 5 runs (16 atoms): from 25 s (36 k-points, spin-polarised) to 37 s (64 k-points) on 4 vCPUs (AMD EPYC), summing to 2.7 min.", "r²SCAN relaxation, 2 runs (4 steps): 13 s (16 atoms, 72 k-points) and 2.5 min (128 atoms, 2×2×2 k-mesh) on 16 vCPUs (AMD EPYC).", "r²SCAN single point with band energies, 2 runs: 21 s (16 atoms, 72 k-points, bands at 95 k-points) and 34 s (128 atoms, 1 k-point, bands at 2 k-points) on 16 vCPUs (AMD EPYC).", "r²SCAN single point with band energies, 3 runs (16 atoms): from 11 s (8 k-points, bands at 2 k-points) to 22 s (72 k-points, bands at 4 k-points) on 4 vCPUs (AMD EPYC), summing to 47 s.", "The learned potential PET-MAD, relaxations of the shaken end members, with the choice of their supercell (128 atoms): 59 s on 4 vCPUs (Intel Xeon).", "HSE06 single point with band energies, 4 runs (16 atoms, bands at 2 k-points): from 26 s to 44 s (both of those: 54 k-points) on 16 vCPUs (AMD EPYC), summing to 2.2 min.", "icet and the learned potential PET-MAD, search for a special quasirandom structure, and its relaxation to start DFT from (128 atoms): 41 s on 4 vCPUs (AMD EPYC).", "r²SCAN+SOC single point with band energies, 2 runs (16 atoms, 8 k-points, bands at 2 k-points): 33 to 34 s each on 4 vCPUs (AMD EPYC).", "HSE06 single point with unfolded bands (128 atoms, 1 k-point, bands at 2 k-points): 36 min on 32 vCPUs (AMD EPYC).", "Together these used 22 vCPU-hours.", "Its runs, timed or not, include those on its pure end members."]}}